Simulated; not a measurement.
{"property": "how strain changes a point defect's energies", "host": "rock-salt TiN", "formula": "TiN", "defect": "Mn on a site of Ti", "symbol": "Mn_Ti", "method": "Plane-wave PAW DFT, in a supercell of 128 sites with 6×6×6 k-points, Methfessel–Paxton smearing of 0.2 eV and the defect's own symmetry, at 0 K and without vibrations, dispersion or spin–orbit coupling. It started on that site and was rattled and relaxed, and no other site was searched. PBEsol relaxed the atoms to 0.005 eV/Å without strain, and to 0.01 at each strain of the series. r²SCAN and RPBE each moved the atoms again, without strain. Each method has its own lattice and elastic constants, and its cutoff's middle is 510 eV in PBEsol, 570 eV in r²SCAN and 510 eV in RPBE. Each relaxed cell was searched for lower electronic states of that symmetry. A strained one starts from the unstrained structure and magnetic order, so another form may come lower under strain. Dipoles come from the stress less the perfect supercell's, averaged over the defect's own symmetry.", "known_error": "On about 4×4×4 k-points the main method (PBEsol, or RPBE in Fe, Co and Ni) missed 63 measured volumes of solutes and vacancies in elemental metals by just over 25% of their mean size on average, with every clear sign right, which narrowly fails a mark that was set beforehand. It was worst in iron and for both vacancies that were checked, whose contractions came out about twice the measured ones. No compound was checked. The series' departures from straight lines depend on the k-mesh, and are unsure.", "definitions": "Strain and stress are positive in tension. The conventional cell's a lies along x and its b in the plane of x and y, and tensors are listed as xx, yy, zz, yz, xz and xy. The elastic dipole is minus the formation energy's slope in the strain, with the atoms' chemical potentials fixed. The relaxation volume is that energy's slope in the pressure, where 1 Å³ is 6.24 meV/GPa. It's the crystal's change of volume at a fixed number of sites. An atom's listed neighbours are only its nearest, and may leave out bonds that are over about a tenth longer. Under biaxial strain the crystal is a film on the named plane with a free face, and under uniaxial stress a bar along the named direction with free sides, both by linear elasticity.", "notes": ["At a volume change of -1.5% in PBEsol, the defect may have changed its form, as its spin moved and its energy is 26 meV lower than the stresses account for.", "At a volume change of -1.5% in PBEsol, the search took the defect to another electronic state, 0.01 eV lower.", "At a biaxial strain of -2% in PBEsol, the defect may have changed its form, as its spin moved.", "At a biaxial strain of -1% in PBEsol, the defect may have changed its form, as its spin moved.", "In PBEsol the relaxation volume of the defect is -1.3 Å³ by the energies at the two pressures, against -0.3 by the stress, so it's unsure or changes quickly with the volume."], "host_crystal": {"space_group": "Fm-3m", "a_b_c_Å": {"PBEsol": [4.204, 4.204, 4.204], "r²SCAN": [4.232, 4.232, 4.232], "RPBE": [4.274, 4.274, 4.274]}, "volume_per_atom_Å3": {"PBEsol": 9.29, "r²SCAN": 9.47, "RPBE": 9.76}, "bulk_modulus_GPa": {"PBEsol": 301, "r²SCAN": 296, "RPBE": 262}, "elastic_constants_in_PBEsol_GPa": {"C11": 644, "C12": 129, "C44": 173}}, "structure_in_PBEsol": {"point_group_within_0.04_Å": "m-3m", "in_words": "One Mn has 6 N at 2.12 Å, and lies on a site of Ti, which in the perfect crystal has 6 neighbours at a mean 2.10 Å. The largest moments, in μB, are 3.09 on Mn.", "nearest_atoms_Å": ["Mn 0.00 0.00 0.00", "N 2.12 0.00 0.00", "N 0.00 0.00 -2.12", "N 0.00 0.00 2.12", "N 0.00 -2.12 0.00", "N 0.00 2.12 0.00", "N -2.12 0.00 0.00"]}, "change_in_the_cell's_moment_μB": {"PBEsol": 3.5, "r²SCAN": 4.2, "RPBE": 3.9}, "guest's_moment_μB": {"PBEsol": 3.1, "r²SCAN": 3.9, "RPBE": 3.6}, "Bader_charges_and_volumes_in_PBEsol": "Mn +1.24 e and 8.4 Å³; the perfect host's N -1.73 e and 10.8 Å³; the perfect host's Ti +1.73 e and 7.8 Å³", "elastic_dipole_eV": {"PBEsol": [-0.6, -0.6, -0.6, 0.0, 0.0, 0.0], "r²SCAN": [2.0, 2.0, 2.0, 0.0, 0.0, 0.0], "RPBE": [1.2, 1.2, 1.2, 0.0, 0.0, 0.0]}, "relaxation_volume_Å3": {"PBEsol": -0.3, "r²SCAN": 1.1, "RPBE": 0.7}, "slopes_of_the_formation_energy": {"meV_per_%_of_biaxial_strain": {"(0 0 1)": {"PBEsol": 10, "r²SCAN": -31, "RPBE": -18}}, "meV_per_%_of_strain_under_uniaxial_stress": {"[1 0 0]": {"PBEsol": 4, "r²SCAN": -13, "RPBE": -7}}}, "agreement_of_the_methods": "Each of the defect's volumes and slopes has 3 methods. Of the 3 that aren't close to zero, they differ on the sign of 3 (the volume of the defect, the biaxial slope for the defect on (0 0 1) and the uniaxial slope for the defect on [1 0 0]), and their range is a median 132% of the largest size. With PBEsol on 8×8×8 k-points, the relaxation volume of the defect is -0.3 Å³ against -0.3, which differs by 0% of the host's volume per atom. Its dipole's components change by up to 0.0 eV and its principal values by 0.0, of at most 0.6.", "series_in_PBEsol": {"hydrostatic_pressure": {"volume_change_%": [-1.5, 0.0, 1.5], "pressure_GPa": [4.67, 0.0, -4.36], "defect": {"change_in_formation_energy_meV": [-71, 0, 5], "mean_distance_from_Mn_to_its_6_nearest_N_Å": [2.07, 2.116, 2.134]}}, "biaxial_strain_on_(0 0 1)": {"strain_%": [-2.0, -1.0, 0.0, 1.0, 2.0], "stress_GPa": [-16.43, -7.69, 0.0, 6.76, 12.67], "volume_change_per_unit_strain": 1.6, "defect": {"change_in_formation_energy_meV": [-140, -38, 0, -3, -24], "mean_distance_from_Mn_to_its_6_nearest_N_Å": [2.071, 2.086, 2.116, 2.133, 2.147]}}, "uniaxial_stress_along_[1 0 0]": {"strain_%": [-1.0, 0.0, 1.0], "stress_GPa": [-6.35, 0.0, 5.67], "volume_change_per_unit_strain": 0.67, "defect": {"change_in_formation_energy_meV": [-14, 0, -5], "mean_distance_from_Mn_to_its_6_nearest_N_Å": [2.104, 2.116, 2.122]}}}, "run_times": ["PBEsol relaxation, in the DFT code (128 atoms): 57 s on 32 vCPUs (AMD EPYC).", "PBEsol relaxation and search for lower states of the perfect supercell, in the DFT code, 2 runs (128 atoms): 64 to 127 s each on 32 vCPUs (AMD EPYC, Intel Xeon).", "PBEsol relaxation and search for lower states, in the DFT code, 3 runs (128 atoms): 244 to 738 s each on 32 vCPUs (AMD EPYC, Intel Xeon).", "PBEsol relaxations and searches for lower states under strain of the perfect supercell, in the DFT code, 3 runs (128 atoms): 137 to 483 s each on 32 vCPUs (AMD EPYC).", "PBEsol relaxations and searches for lower states under strain, in the DFT code, 3 runs (128 atoms): 1,391 to 1,667 s each on 32 vCPUs (AMD EPYC, Intel Xeon).", "r²SCAN relaxation and search for lower states of the perfect supercell, in the DFT code (128 atoms): 95 s on 32 vCPUs (AMD EPYC).", "r²SCAN relaxation and search for lower states, in the DFT code (128 atoms): 384 s on 32 vCPUs (Intel Xeon).", "RPBE relaxation and search for lower states of the perfect supercell, in the DFT code (128 atoms): 60 s on 32 vCPUs (AMD EPYC).", "RPBE relaxation and search for lower states, in the DFT code (128 atoms): 420 s on 32 vCPUs (AMD EPYC)."]}